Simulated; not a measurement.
{"formula": "TmNi2B2C", "space_group": "I4/mmm", "property": "relaxed structure and ground state", "method": {"name": "RPBE", "program": "our DFT code", "in_general": "The crystal is relaxed with density functional theory in our DFT code, a plane-wave PAW code, using RPBE, a GGA functional, with spin. DFT starts from a learned potential's guess (PET-MAD or PET-OMat) where that lies near the starting structure, and from the starting structure too where the guess goes far. A few collinear magnetic orders are tried wherever a moment survives, and the relaxation keeps the starting symmetry unless such an order lowers it. All this is at 0 K, for perfectly ordered crystals, without zero-point energy, spin–orbit coupling, a Hubbard U or long-range dispersion forces.", "caveats": ["Holding 4f in the core can leave false steps in formation energy against La and Lu, which keep it in the valence. We haven't measured them in RPBE. A frozen 4f shell overstates the lanthanides' contraction. In our r²SCAN tests against measured cells, insulators' volumes were typically 2% too large with Pr or Nd and 1 to 2% too small with Dy to Tm, against 0.5% too large with Y, La or Lu.", "Our PAW files hold the 4f electrons of Tm in the core, as those of a trivalent ion, so its 4f moments and levels are left out unless a method treats that shell by name."]}, "notes": ["Tm is calculated as trivalent, with its 4f electrons held in the core, so their moment and levels are left out. Its PAW file is pslibrary's, regenerated by Quantum ESPRESSO 7.5's atomic code with an added f projector that was set by agreement with VASP.", "Holding 4f in the core can leave false steps in formation energy against La and Lu, which keep it in the valence. We haven't measured them in RPBE. A frozen 4f shell overstates the lanthanides' contraction. In our r²SCAN tests against measured cells, insulators' volumes were typically 2% too large with Pr or Nd and 1 to 2% too small with Dy to Tm, against 0.5% too large with Y, La or Lu."], "structure": {"cell": {"a": 3.52, "c": 10.594}, "sites": [["Tm", "2a", 0, 0, 0], ["Ni", "4d", 0, 0.5, 0.25], ["B", "4e", 0, 0, 0.3585], ["C", "2b", 0, 0, 0.5]], "relaxed_in": "RPBE", "starting_structure": "a calculated one from the Materials Project", "before_relaxation": {"space_group": "I4/mmm", "cell": {"a": 3.493, "c": 10.482}, "sites": [["Tm", "2a", 0, 0, 0], ["Ni", "4d", 0, 0.5, 0.25], ["B", "4e", 0, 0, 0.358], ["C", "2b", 0, 0, 0.5]]}}, "values": {"volume_Å3_per_atom": 10.94, "density_g_per_cm3": 8.1, "formation_energy_eV_per_atom": -0.494, "band_gap_eV": 0.0, "magnetic_order_without_4f_moments": "none"}, "notes_on_the_results": {"notes": ["Relaxed TmNi₂B₂C: space group I4/mmm, 6 atoms in the primitive cell, 10.94 Å³ per atom, 8.10 g/cm³", "Neighbours: Tm has 4 C at 2.49 Å, 8 B at 2.91 Å, 8 Ni at 3.18 Å and 4 Tm at 3.52 Å. Ni has 4 B at 2.10 Å, 4 Ni at 2.49 Å and 4 Tm at 3.18 Å [NiB₄ tetrahedron, angles 107 to 114°]. B has 1 C at 1.50 Å and 4 Ni at 2.10 Å. C has 2 B at 1.50 Å (180° apart) and 4 Tm at 2.49 Å.", "Formation energy: −0.494 eV per atom, from hcp Tm (space group P6_3/mmc), ferromagnetic fcc Ni (space group Fm-3m), α-rhombohedral B (space group R-3m) and graphite (space group P6_3/mmc).", "Magnetism: no moments. No lower state came from starting with parallel or opposed spins. Tm's 4f moment is left out, since its 4f electrons are held in the core.", "Band gap (RPBE): none, so it is a metal. The density of states at the Fermi level, averaged over about 0.1 eV, is 0.60 per eV per atom."]}, "run_times": {"this_calculation": ["Our DFT code, RPBE single point, 11 runs: from 3 s to 15 s (both of those: 6 atoms, 512 k-points, spin-polarised, light settings) on 4 vCPUs, summing to 92 s.", "Our DFT code, RPBE relaxation (6 atoms, 576 k-points, 9 steps): 36 s on 4 vCPUs (Intel Xeon).", "Our DFT code, RPBE single point with band energies (6 atoms, 800 k-points, bands at 283 k-points): 6 s on 4 vCPUs (AMD EPYC).", "Together these used 8.9 vCPU-minutes."]}}